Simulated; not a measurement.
{"formula": "LaPd8Au4", "space_group": "I4/mmm", "property": "plasma frequency and Fermi velocity", "method": {"name": "r²SCAN", "program": "The DFT code and BoltzTraP2 26.3.1", "known_error": "In our tests on 28 metals, its plasma frequencies missed the measured ones by 13% in the median and were mostly too high, most of all in the magnets Fe and FeSn, at 1.7 and 2.6 times the measured."}, "notes": ["BoltzTraP2 interpolated the bands from 1503 irreducible k-points. The sums over the Fermi surface are at 300 K, without spin–orbit coupling. The plasma frequency is Drude's, unscreened. All electrons are taken to have one mean free path λ, which isn't calculated. Correlations that make electrons heavier are left out."], "values": {"plasma_frequency_eV": 3.51, "rms_fermi_velocity_1e5_m_per_s": 4.04, "resistivity_times_mean_free_path_1e-16_ohm_m2": 18.2, "lowest_plasma_frequency_eV": 3.29, "highest_plasma_frequency_eV": 3.92, "resistivity_times_mean_free_path_along_best_axis_1e-16_ohm_m2": 15.3, "resistivity_times_mean_free_path_along_worst_axis_1e-16_ohm_m2": 20.2}, "structure": {"cell": {"a": 9.199, "c": 5.398}, "sites": [["La", "2a", 0, 0, 0], ["Pd", "8i", 0.351, 0, 0], ["Pd", "8j", 0.2827, 0.5, 0], ["Au", "8f", 0.25, 0.25, 0.25]], "relaxed_in": "r²SCAN", "starting_structure": "a calculated one from the Alexandria database"}, "ground_state": {"method": "r²SCAN", "program": "dft", "energy_above_hull_meV_per_atom": 55, "magnetic_order": "none"}, "notes_on_the_results": {"notes": ["The plasma frequency is 3.29 eV in the ab plane and 3.92 along c, with a root mean square of 3.51. On their own k-mesh, these sums have 0.51 states per eV and atom at the Fermi level.", "The resistivity times λ is 20.2 × 10⁻¹⁶ Ω m² in the ab plane and 15.3 along c, with a harmonic mean of 18.2."]}, "run_times": {"this_property": ["r²SCAN single point with band energies (13 atoms, 180 k-points, bands at 42 k-points): 34 s on 4 vCPUs (Intel Xeon).", "r²SCAN single point with band energies, 9 runs (13 atoms, 180 k-points): from 18 s (bands at 110 k-points) to 70 s (bands at 751 k-points) on 16 vCPUs, summing to 6.9 min.", "BoltzTraP2, band interpolation and Boltzmann transport, 5 runs (13 atoms, 9 bands): from 7 s (110 irreducible k-points) to 20 s (1,503 irreducible k-points) on 4 vCPUs (Intel Xeon), summing to 52 s.", "Together these used 1.9 vCPU-hours."]}}